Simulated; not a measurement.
{"title": "On chlorinated monoclinic HfO₂(-111), with 9.2 Cl per nm², one Hf atom takes 1 CNCH₃", "sort": "ligand addition", "process": "A model of a step in thermal atomic layer etching. Materials and reagents are varied systematically, so this pair needn't be a known or workable etch.", "surface": "chlorinated monoclinic HfO₂(-111), with 9.2 Cl per nm². The reacting atom is one of the top Hf atoms, chosen for its bonds to Cl. As prepared it has 4 O and 3 Cl as neighbours, of which no Cl is terminal. But the starting surface here is a rebuilt form that a search found, 0.76 eV below the prepared one in r²SCAN+rVV10, in which the Hf atom has already come out onto the surface, 3.2 Å from its site, and has 5 Cl and 1 O as neighbours. Some O and Cl have also changed sites.", "notation": "Each energy is that of its equation's right side less the left, so it's negative where energy is released. What isn't in square brackets is a gas.", "series": [{"series": "On chlorides, heavier halides and chlorinated surfaces, a metal atom takes 1 CNCH₃", "what_changes": "the surface", "here": "chlorinated monoclinic HfO₂(-111), with 9.2 Cl per nm²"}, {"series": "On chlorinated monoclinic HfO₂(-111), with 9.2 Cl per nm², one Hf atom takes 1 of a neutral base", "what_changes": "the ligand", "here": "CNCH₃"}, {"series": "On chlorinated monoclinic HfO₂(-111), with 9.2 Cl per nm², one Hf atom takes one CNCH₃ after another", "what_changes": "their number", "here": 1}], "method": {"slab": "The slab was cut from the bulk crystal, with 3 trilayers, of which the lowest is held. Some of the top layer's O were each exchanged for two Cl, at places that were sought with the learned potential PET-MAD and ranked in r²SCAN+rVV10. Its back has the same ending, which is held too. For this record DFT relaxed all but the 42 held atoms of the slab's 120 (Hf₃₆O₆₀Cl₂₄), in a periodic cell of 11.87 by 12.09 Å at 114° (1.31 nm²) that is 30 Å high.", "dft": "Plane-wave PAW DFT in our DFT code, with a cutoff of 570 eV (around which the plane waves fade out), the Γ point alone, Gaussian smearing of 0.02 eV and a dipole correction. Each gas is one molecule in a box, at the same cutoff. Structures were converged on r²SCAN+rVV10's own forces, to 0.03 eV/Å unless a doubt says otherwise, by our optimiser, in which a learned potential only chooses the next point. Each energy is then a single point with a search for lower electronic states, magnetic ones included. The values in HSE06-D3(BJ), rev-vdW-DF2, RPBE and ωB97M-V are such single points on r²SCAN+rVV10's structures, and not those methods' own minima or saddles. RPBE has no dispersion term, so can put a state that dispersion binds, as it does a large adsorbed molecule, far too high.", "search": "Each changed surface was searched with the potential PET-MAD-S 1.6, learned from r²SCAN without spin, with D3(BJ) added, in 288 to 528 relaxations from random starts, short hot dynamics, ligands placed anew and hops of anions. Only forms in which every ligand is whole and bonded to the reacting atom, and no other metal atom has moved by over 1.6 Å, were counted. Those counts include a deeper search, from new starts and with more moves of anions, for the starting surface, the surface with 1 CNCH₃ on its Hf atom and the surface without its Hf atom and 4 Cl. The prepared surface stays the start unless DFT puts another form over 0.1 eV lower. The vacancy was also searched without the limit on moves, which gained 0.1 eV at most. More starts were then made from these states' forms and their relatives' (with other ligands, or more or fewer, on this slab or a like one), and most were first relaxed and ranked with a second learned potential. Such a start led DFT to the given form of [the starting surface]. This record's counts and times leave out that ranking, and the starts that weren't kept. Molecules' shapes and spins were searched with the learned potential OrbMol-v2. DFT relaxed the lowest one or few of each, and its own lowest is given. A lower form may exist."}, "known_errors": ["This sort of step hasn't been checked against measurements on surfaces.", "A search with twice the effort and another seed led DFT to a form of one of the changed surfaces over 0.1 eV lower in 11 of 46 repeated cases (by up to 1.33 eV). Those repeats were made without any deeper search. On halides, slabs with 1.5 to 2.1 times the atoms changed 12 cases' energies by 0.076 eV on average (2.1% of their mean size), and by at most 0.22. VASP, on the same structures and where it found the same total moments, changed 26 cases' energies by 0.035 eV on average (1.3% of their mean size), and by at most 0.18. A finer k-mesh changed 24 cases' energies by 0.007 eV on average (0.2% of their mean size), and by at most 0.08.", "With two or more ligands on the atom, one search alone can miss a far lower form. ", "Molecules and crystals passed our check of the changes between like cases, against measured or tabulated enthalpies, which include the vibrations that these energies lack. r²SCAN+rVV10's mean errors, with their shares of the enthalpies' mean size, were 0.17 eV (5%) for 19 sublimations of halides, 0.10 eV (9%) for 13 gaseous dimers and adducts, 0.31 eV (33%) for 9 gas reactions that each exchange two to four F for Cl (half of it from InF₃ alone) and 0.33 eV (35%) for 4 reactions that form gaseous acetylacetonates. In the first two groups its values mostly lie above the enthalpies. On r²SCAN+rVV10's structures the four shares were 4, 8, 50 and 52% in HSE06-D3(BJ); 11, 10, 39 and 46% in rev-vdW-DF2; 43, 42, 41 and 53% in RPBE; 4, 5, 35 and 24% in ωB97M-V.", "Energies are electronic ones, extrapolated to no smearing, with no zero-point, thermal or entropy terms and no spin–orbit coupling. They hold for this slab and coverage, and the slab's size wasn't varied for this case.", "These are differences between minima. No barrier was calculated, nor any decomposition of the ligands, and each gas is the one written molecule, though some would condense or form larger ones."], "doubts": ["Its Cl are crowded, as close as about 3 Å, so taking one off also releases strain."], "values": [{"quantity": "energy to take up the last ligand", "definition": "[the starting surface] + CNCH₃ → [the surface with 1 CNCH₃ on its Hf atom]", "eV": {"r²SCAN+rVV10": -0.7, "HSE06-D3(BJ)": -0.67, "rev-vdW-DF2": -0.65, "RPBE": -0.15, "ωB97M-V": -0.66}, "agreement": "The 4 methods with dispersion agree on the sign, and span 0.05 eV, or 7% of r²SCAN+rVV10's value. RPBE, without dispersion, has the same sign as r²SCAN+rVV10."}, {"quantity": "energy for the atom to leave with its ligands", "definition": "[the surface with 1 CNCH₃ on its Hf atom] → [the surface without its Hf atom and 4 Cl] + HfCl₄(CNCH₃)", "eV": {"r²SCAN+rVV10": 2.12, "HSE06-D3(BJ)": 2.36, "rev-vdW-DF2": 1.72, "ωB97M-V": 2.38}}, {"quantity": "energy for the atom to leave as its plain halide", "definition": "[the starting surface] → [the surface without its Hf atom and 4 Cl] + HfCl₄", "eV": {"r²SCAN+rVV10": 2.27, "HSE06-D3(BJ)": 2.53, "rev-vdW-DF2": 1.85, "RPBE": 0.02, "ωB97M-V": 2.51}, "agreement": "The 4 methods with dispersion agree on the sign, and span 0.68 eV, or 30% of r²SCAN+rVV10's value."}, {"quantity": "energy of the whole removal from this site", "definition": "[the starting surface] + CNCH₃ → [the surface without its Hf atom and 4 Cl] + HfCl₄(CNCH₃)", "eV": {"r²SCAN+rVV10": 1.42, "HSE06-D3(BJ)": 1.69, "rev-vdW-DF2": 1.07, "ωB97M-V": 1.72}}], "notes": ["Around the vacancy, 1 of the surface's own O has changed site. That state's energy includes this, on which the methods can differ much."], "states": {"about": "All of these are r²SCAN+rVV10's, unless a key names another method. An atom's number is its place in the cell, and a bonded neighbour is any atom within about 1.3 times the sum of the covalent radii. A slab's gap and edges are those of the whole thin slab at its k-points, surface states and underside included, so they aren't the material's own. Where a molecule has no bound empty level, its LUMO is a state of its box. The dipole is the whole cell's, and is positive where its positive end is on top. Numbers differ from state to state. Positions are those of the reacting atom, its ligands and their bonded neighbours, or of the atoms around a vacancy, with the vacuum along +z.", "each": [{"state": "the starting surface", "formula": "Hf₃₆O₆₀Cl₂₄", "other_starts_relaxed_by_dft_lie_higher_by_eV": [0.72, 0.72, 0.75, 0.76], "bonded_neighbours_Å": {"Hf107": "O104 2.06, Cl109 2.29, Cl110 2.34, Cl120 2.50, Cl114 2.52, Cl116 2.86"}, "bonds_that_tie_it_to_the_surface_Å": {"Hf107": [2.06, 2.5, 2.52, 2.86]}, "bader_charges_e": {"Hf107": 2.5}, "gap_eV": {"r²SCAN+rVV10": 3.55, "HSE06-D3(BJ)": 4.51}, "band_edges_from_the_vacuum_eV": {"r²SCAN+rVV10": {"highest_filled": -7.9, "lowest_empty": -4.36}, "HSE06-D3(BJ)": {"highest_filled": -8.5, "lowest_empty": -4.0}}, "dipole_e_Å": -0.1, "positions_Å": "O104 6.71 9.08 15.71; Hf107 6.29 8.54 17.65; Cl109 7.94 8.76 19.23; Cl110 4.61 7.65 19.00; Cl114 7.03 6.25 16.92; Cl116 3.93 8.69 16.04; Cl120 5.54 10.93 17.63"}, {"state": "the surface with 1 CNCH₃ on its Hf atom", "formula": "Hf₃₆C₂H₃NO₆₀Cl₂₄", "other_starts_relaxed_by_dft_lie_higher_by_eV": [0.07, 0.09, 0.93], "bonded_neighbours_Å": {"Hf107": "O104 2.07, Cl113 2.33, Cl111 2.38, Cl114 2.50, Cl115 2.73, C121 2.33"}, "bonds_that_tie_it_to_the_surface_Å": {"Hf107": [2.07, 2.5, 2.73]}, "ligands'_bonds_to_metal_atoms_Å": ["CNCH₃: C121–Hf107 2.33"], "rise_from_its_starting_place_Å": 0.32, "bader_charges_e": {"Hf107": 2.53, "C121": 0.86, "sum over the ligands": 0.08}, "gap_eV": {"r²SCAN+rVV10": 3.65, "HSE06-D3(BJ)": 4.64}, "band_edges_from_the_vacuum_eV": {"r²SCAN+rVV10": {"highest_filled": -7.15, "lowest_empty": -3.5}, "HSE06-D3(BJ)": {"highest_filled": -7.78, "lowest_empty": -3.14}}, "dipole_e_Å": 0.51, "positions_Å": "O104 6.77 9.25 15.91; Hf107 6.85 9.36 17.97; Cl111 7.51 10.64 19.86; Cl113 5.24 8.05 19.03; Cl114 5.26 11.24 17.53; Cl115 9.09 10.59 17.02; C121 8.31 7.83 18.95; N122 8.87 7.04 19.58; C123 9.55 5.98 20.21; H124 10.60 6.25 20.32; H125 9.10 5.80 21.18; H126 9.46 5.10 19.58"}, {"state": "CNCH₃", "formula": "C₂H₃N", "bader_charges_e": {"C1": 0.94}}, {"state": "the surface without its Hf atom and 4 Cl", "formula": "Hf₃₅O₆₀Cl₂₀", "other_starts_relaxed_by_dft_lie_higher_by_eV": [0.0, 0.5], "bonded_neighbours_Å": {"Cl115": "Hf94 2.48, Hf101 2.60", "O104": "Hf88 1.93, Hf101 1.98", "Hf101": "O104 1.98, O98 1.98, O77 2.00, O93 2.15, O87 2.29, Cl115 2.60", "Hf94": "O99 2.06, O85 2.11, O82 2.12, O93 2.16, O73 2.22, Cl115 2.48, Cl111 2.68", "Cl108": "Hf59 2.53, Hf89 2.55", "Cl109": "Hf95 2.54, Hf100 2.62", "Hf89": "O105 2.04, O80 2.05, O85 2.20, O83 2.25, O71 2.34, Cl114 2.38, Cl108 2.55", "Hf88": "O104 1.93, O84 2.08, O92 2.14, O79 2.20, O72 2.24, O87 2.26, Cl113 2.69"}, "gap_eV": {"r²SCAN+rVV10": 3.48, "HSE06-D3(BJ)": 4.45}, "positions_Å": "Hf88 2.24 9.04 14.48; Hf89 7.80 5.41 14.71; Hf94 8.46 9.37 14.71; Hf101 5.12 10.62 14.81; O104 3.85 9.27 15.52; Cl108 5.81 6.82 13.96; Cl109 3.71 5.14 16.27; Cl115 6.57 9.03 16.29"}, {"state": "HfCl₄(CNCH₃)", "formula": "HfC₂H₃NCl₄", "bonded_neighbours_Å": {"Hf1": "Cl2 2.34, Cl5 2.34, Cl4 2.34, Cl3 2.34, C6 2.42"}, "bader_charges_e": {"Hf1": 2.44, "Cl2": -0.64, "Cl3": -0.62, "Cl4": -0.62, "Cl5": -0.62, "C6": 0.89}, "homo_lumo_gap_eV": {"r²SCAN+rVV10": 4.93, "HSE06-D3(BJ)": 5.87}, "positions_Å": "Hf1 7.82 8.32 10.31; Cl2 6.39 7.25 11.81; Cl3 9.18 6.50 9.76; Cl4 6.25 9.01 8.73; Cl5 8.71 9.94 11.74; C6 9.32 9.42 8.75; N7 10.03 9.94 8.00; C8 10.90 10.58 7.09; H9 11.25 11.51 7.52; H10 11.75 9.92 6.90; H11 10.37 10.77 6.16"}, {"state": "HfCl₄", "formula": "HfCl₄", "bonded_neighbours_Å": {"Hf1": "Cl5 2.30, Cl4 2.30, Cl2 2.30, Cl3 2.30"}, "bader_charges_e": {"Hf1": 2.39, "Cl5": -0.6}}]}, "run_times": ["r²SCAN+rVV10 relaxation in our DFT code, with the learned potential PET-MAD choosing the steps, 21 runs (115 to 126 atoms): 49 to 197 s each on 16 vCPUs (AMD EPYC, AMD EPYC 9755, Intel Xeon).", "r²SCAN+rVV10 single point in our DFT code, with a search for lower electronic states, 21 runs (115 to 126 atoms): 109 to 827 s each on 16 vCPUs (AMD EPYC, AMD EPYC 9755, Intel Xeon).", "search for low forms with the learned potential PET-MAD and D3(BJ), 4 runs (115 to 126 atoms): 1,714 to 2,936 s each on 16 vCPUs (AMD EPYC, Intel Xeon).", "search for low forms with the learned potential PET-MAD and D3(BJ), 3 runs (115 to 120 atoms): 1,703 to 2,134 s each on 32 vCPUs (AMD EPYC, Intel Xeon).", "rev-vdW-DF2 single point in our DFT code, with a search for lower electronic states, 4 runs (115 to 126 atoms): 59 to 175 s each on 16 vCPUs (AMD EPYC, AMD EPYC 9755, Intel Xeon).", "RPBE single point in our DFT code, with a search for lower electronic states, 4 runs (115 to 126 atoms): 42 to 152 s each on 16 vCPUs (AMD EPYC, AMD EPYC 9755).", "HSE06-D3(BJ) single point in our DFT code, with a search for lower electronic states (120 atoms): 22 s on one H100.", "ωB97M-V single point in our DFT code, with a search for lower electronic states, 2 runs (120 to 126 atoms): 77 to 93 s each on one H100.", "HSE06-D3(BJ) single point in our DFT code, with a search for lower electronic states, 2 runs (115 to 126 atoms): 547 to 1,787 s each on 16 vCPUs (AMD EPYC, Intel Xeon).", "a run of our DFT code that needed more memory (126 atoms): 1,895 s on 16 vCPUs (AMD EPYC 9755).", "search for a molecule's low forms with the learned potential OrbMol-v2, 3 runs (5 to 11 atoms): 9 to 24 s each on 8 vCPUs (AMD EPYC, Intel Xeon).", "r²SCAN+rVV10 relaxation of a molecule in our DFT code, with the learned potential OrbMol-v2 choosing the steps, 3 runs (5 to 11 atoms): 17 to 66 s each on 16 vCPUs (AMD EPYC, Intel Xeon).", "r²SCAN+rVV10 single point of a molecule in our DFT code, with a search for lower electronic states, 2 runs (5 to 6 atoms): 38 to 41 s each on 8 vCPUs (AMD EPYC).", "rev-vdW-DF2 single point of a molecule in our DFT code, with a search for lower electronic states, 2 runs (5 to 6 atoms): 23 to 28 s each on 8 vCPUs (AMD EPYC).", "RPBE single point of a molecule in our DFT code, with a search for lower electronic states, 2 runs (5 to 6 atoms): 12 to 14 s each on 8 vCPUs (AMD EPYC).", "HSE06-D3(BJ) single point of a molecule in our DFT code, with a search for lower electronic states (6 atoms): 60 s on 8 vCPUs (AMD EPYC).", "a run of our DFT code that needed more memory (6 atoms): 106 s on 8 vCPUs (AMD EPYC).", "ωB97M-V single point of a molecule in our DFT code, with a search for lower electronic states (6 atoms): 123 s on 16 vCPUs (AMD EPYC).", "HSE06-D3(BJ) single point in our DFT code, with a search for lower electronic states (115 atoms): 23 s on one H200.", "ωB97M-V single point in our DFT code, with a search for lower electronic states (115 atoms): 60 s on one H200.", "r²SCAN+rVV10 single point of a molecule in our DFT code, with a search for lower electronic states (11 atoms): 128 s on 16 vCPUs (Intel Xeon Platinum 8488C).", "rev-vdW-DF2 single point of a molecule in our DFT code, with a search for lower electronic states (11 atoms): 52 s on 16 vCPUs (AMD EPYC 9755).", "RPBE single point of a molecule in our DFT code, with a search for lower electronic states (11 atoms): 28 s on 16 vCPUs (AMD EPYC 9755).", "HSE06-D3(BJ) single point of a molecule in our DFT code, with a search for lower electronic states, 2 runs (5 to 11 atoms): 12 to 19 s each on one H100.", "ωB97M-V single point of a molecule in our DFT code, with a search for lower electronic states (11 atoms): 59 s on one H100.", "ωB97M-V single point of a molecule in our DFT code, with a search for lower electronic states (5 atoms): 16 s on one H200.", "ωB97M-V single point in our DFT code, with a search for lower electronic states (115 atoms): 2,744 s on 16 vCPUs (AMD EPYC)."]}